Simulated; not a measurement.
{"material": "amorphous SiO₂/largely crystalline HfO₂ with an oxide layer of 50% Lu and 50% Sc", "family": "dipole layers between amorphous silica and largely crystalline hafnia", "design": {"dopant": "Sc", "codopant": "Lu", "share": 50}, "added_cations_1e14_per_cm2": {"Lu": 3.63, "Sc": 3.63}, "method": "Learned potentials made this structure. NEP89 quenched the two films, and PET-MAD relaxed them, and then, with every mass set to 25 u, melted the middle of the stack at 5000 K, held it at 3200 K for 4.5 ps, cooled it to 1400 K in 9 ps and then to 100 K, and relaxed it. r²SCAN at 500 eV (PAW, Γ point, dipole correction) then relaxed it for up to 12 steps, towards 0.12 eV/Å. Atoms tagged 0 stayed where the potentials put them, and those tagged 2 moved as one body. The undoped stacks' and crystalline oxides' values were calculated beforehand in the DFT code, with the same PAW files. A threshold shift is the vacuum step of a blank, which is the same stack with a layer of HfO₂, less this stack's.", "check_against_measurements": "This method missed its check: for six elements, differences between mean shifts were 0.32 V off, where 0.25 was allowed and predicting no change gives 0.44. That supports a large change's direction, and not its size. The other quantities are unchecked. No measured shift was compared for Lu. Measured with Sc alone, in other stacks: −0.05 V for a whole film of its oxide, with fixed charge taken out (Adachi et al., ECS Transactions 11(4), 157, 2007).", "limits": "There is no silicon channel, gate metal or fixed charge, and the layer was put at the interface by hand. The potentials have no explicit long-range electrostatics. PET-MAD's energies favour large dipoles more than r²SCAN's do, so it probably exaggerates differences between layers. The slab's free faces can set its gap. The melt's height is fixed by an assumed volume for each oxide, which the added thickness mostly repeats.", "note": "This is one small glass. Its step scatters from glass to glass by 0.6 to 1.2 V, depending on the layer, so only the mean of many is a prediction. A state's shares are as the DFT code divides it among the atoms, and another division would give other shares.", "zero_of_the_shifts": "The blank only adds HfO₂ to HfO₂, which should shift nothing, yet its vacuum step lies 0.26 ± 0.05 V from that of the stack with no layer, for an unknown cause. So the zero of these shifts is unsure by about that much, and those from the blank were mostly more negative than the measured ones. This layer's mean shift is negative from the blank and positive from the stack with no layer, so the calculation doesn't show which way it moves a threshold.", "threshold_shift_of_all_cells_V": {"mean": -0.151, "standard_error": 0.079, "cells": 128, "mean_from_the_stack_with_no_layer": 0.113}, "r2SCAN": {"vacuum_step_hafnia_less_silica_eV": -1.226, "slab_gap_eV": 4.027, "highest_filled_state_shares": {"O": 0.86, "Si": 0.0, "Hf": 0.02, "Sc": 0.01, "Lu": 0.12}, "lowest_empty_state_shares": {"O": 0.41, "Si": 0.0, "Hf": 0.51, "Sc": 0.08, "Lu": 0.01}, "threshold_shift_V": -0.063, "largest_force_left_eV_per_angstrom": 0.239, "dopants": {"Lu": {"effective_coordination_number": 5.0, "oxygen_bond_angstrom": 2.218, "share_of_its_oxygens_on_Si": 0.31, "share_of_its_oxygens_on_Hf": 0.5}, "Sc": {"effective_coordination_number": 5.19, "oxygen_bond_angstrom": 2.097, "share_of_its_oxygens_on_Si": 0.22, "share_of_its_oxygens_on_Hf": 0.67}}, "Si_O_Si_bridges": 45, "oxygens_on_one_Si": 6, "O_O_bonds": 0}, "structure_from_the_learned_potentials": {"cell_angstrom": [10.5, 10.5, 29.0], "elements": "O O O Si O Si Si Si Si O O O Si O O Si O O Si O Si O O Si O Si O Si O Si O O O O O Si O O Si O Si O O O O O O Si O O O O O O O Si O Si Si Si Si O Si O O O O O Si O O O O Hf O Hf Hf O O O O O O O O O Hf Hf O O O Hf O Hf O O O O Hf O Hf O O O Hf O Hf Hf O O O O Hf Hf Hf O Hf Hf O Hf O O O Hf Hf Hf O O O Hf O Hf O O O O O O O O Hf O O O O Sc O O O Lu O Lu O O O O O O Lu O Sc Sc Lu Sc", "tags": "10100111100101111100001100001000111111010101001000010001111010110101010022122122122221112121112222212211211121221221111211112212122111212111122211111111111111111111", "positions_angstrom": [[1.707, 7.732, 10.66], [8.64, 5.703, 7.603], [2.061, 9.764, 9.172], [5.654, 4.928, 6.793], [6.681, 10.021, 8.903], [5.936, 0.912, 9.158], [10.466, 5.249, 13.271], [2.115, 6.416, 11.537], [1.625, 4.81, 9.334], [6.353, 4.644, 8.24], [8.553, 8.902, 7.485], [7.625, 1.636, 16.318], [1.719, 0.686, 8.584], [6.971, 8.075, 16.239], [6.824, 6.208, 11.543], [9.264, 0.473, 11.388], [4.692, 0.421, 10.093], [10.08, 1.915, 11.429], [2.967, 1.622, 6.015], [2.766, 3.223, 5.704], [8.082, 9.222, 8.982], [2.188, 3.916, 8.073], [7.809, 7.969, 9.974], [1.026, 2.463, 10.993], [8.873, 7.211, 5.456], [7.969, 4.474, 8.45], [9.904, 9.843, 5.444], [2.728, 4.519, 6.658], [8.951, 5.088, 12.718], [0.227, 0.651, 5.985], [0.451, 7.987, 6.825], [4.494, 1.259, 5.521], [7.044, 3.598, 12.113], [9.004, 10.305, 9.881], [8.311, 4.597, 10.028], [2.631, 8.323, 9.464], [1.531, 1.614, 9.779], [5.959, 8.934, 11.703], [8.563, 2.838, 6.062], [2.373, 2.33, 11.939], [8.208, 5.837, 6.032], [6.665, 2.03, 10.065], [2.876, 1.287, 7.609], [5.18, 1.943, 12.331], [8.455, 3.114, 7.676], [5.592, 3.574, 5.928], [0.609, 3.904, 13.938], [9.53, 8.482, 6.271], [0.432, 0.506, 7.6], [6.58, 5.996, 5.985], [1.726, 0.815, 5.323], [10.194, 9.997, 12.219], [4.114, 5.325, 6.919], [0.811, 6.047, 8.612], [7.326, 1.817, 5.647], [7.178, 7.815, 11.503], [3.704, 10.342, 12.356], [3.63, 1.517, 12.625], [4.62, 9.637, 11.119], [1.43, 6.865, 7.36], [6.682, 2.097, 11.688], [1.761, 5.754, 6.208], [7.812, 4.91, 11.57], [0.718, 3.876, 10.274], [8.563, 4.352, 5.376], [2.754, 5.427, 10.368], [5.712, 1.647, 7.76], [4.058, 8.431, 10.203], [5.797, 2.002, 6.189], [7.791, 0.948, 12.09], [2.737, 7.598, 7.99], [9.898, 2.016, 5.681], [8.135, 3.078, 21.864], [9.609, 10.077, 23.248], [6.741, 10.137, 17.996], [9.61, 3.077, 23.249], [1.771, 8.327, 22.145], [6.7, 8.276, 19.935], [0.404, 4.825, 23.616], [2.884, 6.577, 21.861], [5.359, 0.606, 15.33], [5.605, 6.579, 21.667], [8.463, 1.328, 23.677], [3.212, 4.827, 23.675], [8.133, 6.58, 21.865], [4.049, 2.826, 17.596], [5.263, 3.016, 19.537], [2.735, 8.318, 18.389], [0.404, 8.328, 23.619], [8.149, 8.084, 12.727], [5.604, 10.077, 21.668], [5.408, 10.067, 19.489], [4.197, 1.249, 19.623], [0.075, 6.587, 19.527], [0.358, 3.076, 21.661], [5.653, 1.327, 23.624], [2.887, 3.077, 21.86], [8.464, 8.329, 23.677], [4.358, 3.076, 23.251], [1.519, 1.338, 19.905], [7.022, 1.328, 22.152], [3.211, 1.328, 23.674], [4.172, 4.754, 19.504], [9.255, 9.826, 15.082], [7.023, 4.828, 22.151], [9.458, 8.34, 19.677], [5.313, 6.539, 19.606], [10.498, 10.058, 19.572], [0.355, 10.076, 21.662], [6.696, 4.831, 20.078], [0.356, 6.578, 21.662], [8.465, 4.83, 23.676], [5.498, 6.714, 16.26], [7.02, 8.328, 22.154], [1.774, 4.825, 22.145], [1.504, 3.137, 17.982], [2.661, 4.865, 18.037], [2.658, 1.314, 18.171], [9.462, 4.84, 19.963], [4.355, 10.077, 23.252], [1.507, 8.298, 20.026], [6.632, 3.184, 18.088], [1.492, 4.856, 19.9], [8.052, 4.817, 18.526], [1.772, 1.328, 22.145], [9.609, 6.578, 23.248], [6.594, 6.364, 18.074], [5.653, 4.826, 23.621], [2.534, 4.898, 15.948], [4.356, 6.576, 23.251], [5.608, 3.076, 21.667], [8.035, 1.393, 18.281], [9.144, 6.453, 18.012], [4.01, 7.869, 15.418], [3.211, 8.327, 23.673], [3.828, 10.009, 17.667], [0.404, 1.328, 23.616], [6.724, 1.336, 19.972], [1.516, 6.646, 18.002], [1.362, 9.896, 18.057], [0.138, 3.105, 19.55], [2.883, 10.077, 21.861], [8.132, 10.078, 21.864], [5.652, 8.327, 23.626], [2.869, 6.716, 12.928], [1.92, 3.107, 15.147], [0.22, 6.517, 14.286], [1.482, 8.9, 15.16], [0.699, 5.76, 11.923], [9.93, 8.53, 13.605], [3.273, 1.809, 14.191], [7.198, 10.149, 15.674], [4.195, 8.361, 19.756], [9.196, 3.178, 18.067], [1.831, 1.148, 16.191], [9.494, 1.335, 19.788], [9.298, 10.212, 17.792], [4.064, 6.67, 17.839], [5.753, 2.735, 16.083], [5.79, 4.868, 15.711], [7.921, 8.188, 18.217], [0.306, 10.18, 16.223], [3.511, 10.136, 15.308], [2.259, 6.902, 14.798]]}, "structure_after_r2SCAN": {"cell_angstrom": [10.5, 10.5, 29.0], "elements": "O O O Si O Si Si Si Si O O O Si O O Si O O Si O Si O O Si O Si O Si O Si O O O O O Si O O Si O Si O O O O O O Si O O O O O O O Si O Si Si Si Si O Si O O O O O Si O O O O Hf O Hf Hf O O O O O O O O O Hf Hf O O O Hf O Hf O O O O Hf O Hf O O O Hf O Hf Hf O O O O Hf Hf Hf O Hf Hf O Hf O O O Hf Hf Hf O O O Hf O Hf O O O O O O O O Hf O O O O Sc O O O Lu O Lu O O O O O O Lu O Sc Sc Lu Sc", "tags": "10100111100101111100001100001000111111010101001000010001111010110101010022122122122221112121112222212211211121221221111211112212122111212111122211111111111111111111", "positions_angstrom": [[1.834, 7.758, 10.675], [8.64, 5.703, 7.603], [2.06, 9.775, 9.189], [5.654, 4.928, 6.793], [6.681, 10.021, 8.903], [5.987, 0.928, 9.139], [10.498, 5.136, 13.132], [2.15, 6.378, 11.48], [1.603, 4.787, 9.322], [6.353, 4.644, 8.24], [8.553, 8.902, 7.485], [7.689, 1.224, 15.487], [1.719, 0.686, 8.584], [7.078, 7.832, 15.457], [6.806, 6.207, 11.565], [9.383, 0.391, 11.294], [4.727, 0.488, 10.074], [10.126, 1.854, 11.428], [2.967, 1.622, 6.015], [2.766, 3.223, 5.704], [8.082, 9.222, 8.982], [2.188, 3.916, 8.073], [7.804, 7.965, 9.969], [1.072, 2.443, 11.033], [8.873, 7.211, 5.456], [7.969, 4.474, 8.45], [9.904, 9.843, 5.444], [2.728, 4.519, 6.658], [8.952, 5.153, 12.657], [0.227, 0.651, 5.985], [0.451, 7.987, 6.825], [4.494, 1.259, 5.521], [7.188, 3.52, 12.089], [9.022, 10.318, 9.788], [8.32, 4.625, 10.016], [2.683, 8.35, 9.437], [1.55, 1.665, 9.752], [5.938, 8.936, 11.723], [8.563, 2.838, 6.062], [2.434, 2.232, 11.958], [8.208, 5.837, 6.032], [6.855, 1.985, 9.997], [2.876, 1.287, 7.609], [5.363, 1.861, 12.172], [8.455, 3.114, 7.676], [5.592, 3.574, 5.928], [0.678, 3.722, 13.492], [9.53, 8.482, 6.271], [0.432, 0.506, 7.6], [6.58, 5.996, 5.985], [1.726, 0.815, 5.323], [10.386, 9.846, 11.914], [4.114, 5.325, 6.919], [0.811, 6.047, 8.612], [7.326, 1.817, 5.647], [7.159, 7.815, 11.476], [3.734, 10.382, 12.327], [3.817, 1.586, 12.573], [4.647, 9.689, 11.07], [1.43, 6.865, 7.36], [6.871, 2.028, 11.61], [1.761, 5.754, 6.208], [7.813, 4.909, 11.547], [0.747, 3.886, 10.36], [8.563, 4.352, 5.376], [2.756, 5.392, 10.317], [5.712, 1.647, 7.76], [4.141, 8.5, 10.105], [5.797, 2.002, 6.189], [7.903, 0.815, 12.07], [2.737, 7.598, 7.99], [9.898, 2.016, 5.681], [8.3, 2.767, 21.122], [9.774, 9.766, 22.506], [6.917, 9.801, 17.304], [9.776, 2.766, 22.506], [1.936, 8.016, 21.403], [6.894, 7.958, 19.199], [0.57, 4.514, 22.874], [3.05, 6.266, 21.119], [5.435, 0.218, 14.558], [5.77, 6.268, 20.925], [8.628, 1.017, 22.935], [3.377, 4.516, 22.933], [8.298, 6.269, 21.122], [4.174, 2.615, 17.002], [5.483, 2.707, 18.808], [2.956, 8.01, 17.703], [0.569, 8.017, 22.877], [8.131, 8.213, 12.675], [5.769, 9.766, 20.925], [5.585, 9.77, 18.763], [4.367, 0.964, 18.948], [0.238, 6.31, 18.742], [0.523, 2.765, 20.918], [5.818, 1.016, 22.882], [3.052, 2.766, 21.118], [8.629, 8.018, 22.935], [4.523, 2.765, 22.509], [1.671, 1.078, 19.189], [7.187, 1.018, 21.41], [3.376, 1.017, 22.932], [4.383, 4.434, 18.944], [9.5, 9.57, 14.516], [7.188, 4.517, 21.408], [9.634, 8.047, 18.92], [5.541, 6.23, 18.894], [10.644, 9.784, 18.857], [0.52, 9.765, 20.919], [6.922, 4.519, 19.31], [0.521, 6.267, 20.92], [8.63, 4.519, 22.934], [5.678, 6.406, 15.598], [7.185, 8.018, 21.412], [1.939, 4.515, 21.403], [1.629, 2.823, 17.172], [2.91, 4.534, 17.489], [2.858, 1.013, 17.526], [9.644, 4.527, 19.157], [4.52, 9.766, 22.509], [1.685, 7.956, 19.293], [6.788, 2.871, 17.289], [1.665, 4.551, 19.156], [8.235, 4.508, 17.716], [1.938, 1.017, 21.402], [9.774, 6.267, 22.506], [6.79, 6.085, 17.312], [5.818, 4.516, 22.879], [2.712, 4.652, 15.438], [4.521, 6.265, 22.509], [5.773, 2.766, 20.924], [8.145, 1.054, 17.419], [9.32, 6.169, 17.248], [4.024, 7.603, 15.151], [3.376, 8.016, 22.931], [4.039, 9.747, 17.062], [0.569, 1.017, 22.874], [6.894, 1.046, 19.216], [1.706, 6.393, 17.213], [1.579, 9.635, 17.411], [0.252, 2.784, 18.775], [3.048, 9.767, 21.119], [8.298, 9.767, 21.122], [5.817, 8.016, 22.884], [2.954, 6.462, 12.845], [1.992, 2.92, 14.829], [0.236, 6.235, 14.297], [1.573, 8.61, 14.595], [0.604, 5.995, 11.851], [10.226, 8.208, 13.147], [3.767, 2.24, 14.051], [7.364, 9.772, 14.466], [4.394, 8.043, 19.062], [9.357, 2.858, 17.245], [2.101, 0.818, 15.481], [9.63, 1.063, 19.026], [9.495, 9.929, 17.108], [4.247, 6.264, 17.252], [5.784, 2.416, 15.275], [5.931, 4.588, 15.014], [8.09, 7.967, 17.432], [0.508, 9.968, 15.62], [3.67, 9.685, 14.777], [2.247, 6.573, 14.714]]}, "run_times": ["melt and quench of 2 cells with the learned potential PET-MAD, 64 runs (164 atoms): 2,068 to 5,318 s each on 4 vCPUs (AMD EPYC, Intel Xeon).", "r²SCAN relaxation, 128 runs (164 atoms): 130 to 958 s each on 16 vCPUs (AMD EPYC, Intel Xeon).", "HSE06 single point, 4 runs (164 atoms): 495 to 709 s each on 16 vCPUs (AMD EPYC)."]}